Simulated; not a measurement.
{"formula": "C28H20Cl6FeN4", "space_group": "P-1", "property": "orbital make-up of the electronic states", "method": {"name": "r²SCAN+rVV10, with Löwdin's projections of the states", "program": "our DFT code", "known_error": "In our tests on 61 crystals, our DFT code and VASP agreed within 0.05 eV on a centre and 1 point on a share nine times in ten, but another choice of orbitals often changes a share by 10 to 60% of itself, and typically moves a centre by 0.1 eV, or by 0.3 for an early metal's d and 0.7 for a metal's p."}, "notes": ["Our DFT code projects the states on free atoms' orbitals, made orthogonal by Löwdin's method, and our own script averages over energy, so counts and shares are approximate.", "A shell's centre is the mean energy of the middle 80% of its filled states, over all its element's atoms, and its marks are the means around their 10% and 90% points. Its count includes its share of the bonds, so a formally empty shell has one too.", "What a shell has below the lowest energy that is counted, as in the 2s bands of N, O and F, is left out, so its count can be short.", "Energies are from the valence-band top, and states are counted down to −12 eV. A shell may have gaps between its marks, so its centre is a mean and needn't be a level. Weight in a distant band can pull a mark far out, and the centre too.", "The shares of the highest filled and the lowest empty state are means over any states that are degenerate with them. Those within 0.3 eV can differ, since a flatter band nearby can outweigh that state.", "The rest of the states lies in shells that aren't named, such as most elements' outer s, or in no orbital, as between the atoms. Most metals' empty p shells aren't projected on, so their neighbours' counts and shares take in part of that weight."], "caution": "The crystal's structure or ground state is in some doubt; see the notes after the results.", "structure": {"cell": {"a": 6.2, "b": 8.179, "c": 13.133, "alpha": 83.07, "beta": 85.06, "gamma": 89.95}, "sites": [["N", "2i", 0.0706, 0.6213, 0.8436], ["N", "2i", 0.1464, 0.4919, 0.6997], ["H", "2i", 0.0258, 0.9315, 0.2125], ["H", "2i", 0.1776, 0.7009, 0.4423], ["H", "2i", 0.2052, 0.3738, 0.5718], ["H", "2i", 0.2492, 0.2464, 0.8775], ["H", "2i", 0.3242, 0.7461, 0.719], ["H", "2i", 0.3446, 0.8257, 0.9184], ["H", "2i", 0.3988, 0.3341, 0.0136], ["H", "2i", 0.3951, 0.9761, 0.0881], ["H", "2i", 0.4641, 0.611, 0.3129], ["H", "2i", 0.4535, 0.5273, 0.8489], ["Fe", "1a", 0, 0, 0], ["C", "2i", 0.0055, 0.4616, 0.229], ["C", "2i", 0.0199, 0.7525, 0.9956], ["C", "2i", 0.0596, 0.8826, 0.1401], ["C", "2i", 0.0683, 0.3353, 0.082], ["C", "2i", 0.0799, 0.4094, 0.6279], ["C", "2i", 0.0867, 0.2104, 0.9084], ["C", "2i", 0.1372, 0.6328, 0.3807], ["C", "2i", 0.2294, 0.4986, 0.2309], ["C", "2i", 0.231, 0.8263, 0.9853], ["C", "2i", 0.2557, 0.9054, 0.0743], ["C", "2i", 0.293, 0.3711, 0.0764], ["C", "2i", 0.2931, 0.5852, 0.3098], ["C", "2i", 0.3549, 0.8491, 0.6588], ["C", "2i", 0.3738, 0.4494, 0.1514], ["Cl", "2i", 0.1024, 0.9092, 0.613], ["Cl", "2i", 0.4674, 0.2165, 0.4407], ["Cl", "2i", 0.475, 0.0128, 0.7122]], "relaxed_in": "r²SCAN+rVV10", "starting_structure": "a measured one from the Crystallography Open Database"}, "values": {"filled_shells": {"N 2p": {"electrons_per_atom": 3.4, "centre_eV": -3.82, "lower_mark_eV": -8.4, "upper_mark_eV": -1.4}, "H 1s": {"electrons_per_atom": 0.7, "centre_eV": -6.77, "lower_mark_eV": -10.0, "upper_mark_eV": -4.1}, "Fe 3d": {"electrons_per_atom": 6.7, "centre_eV": -0.58, "lower_mark_eV": -3.6, "upper_mark_eV": 0.0}, "C 2p": {"electrons_per_atom": 2.6, "centre_eV": -5.57, "lower_mark_eV": -9.4, "upper_mark_eV": -1.9}, "Cl 3p": {"electrons_per_atom": 5.1, "centre_eV": -4.15, "lower_mark_eV": -7.6, "upper_mark_eV": -2.8}}, "shares_within_0.3_eV_of_the_valence_band_top_percent": {"Fe 3d": 79, "C 2p": 18, "N 2p": 1, "the rest": 1}, "shares_within_0.3_eV_of_the_conduction_band_bottom_percent": {"C 2p": 67, "N 2p": 23, "Fe 3d": 6, "Cl 3p": 1, "the rest": 4}, "shares_of_the_highest_filled_state_percent": {"Fe 3d": 76, "C 2p": 20, "N 2p": 3, "the rest": 1}, "shares_of_the_lowest_empty_state_percent": {"C 2p": 62, "N 2p": 24, "Fe 3d": 10, "Cl 3p": 1, "the rest": 4}}, "ground_state": {"method": "r²SCAN+rVV10", "program": "our DFT code", "energy_above_hull_meV_per_atom": 345, "magnetic_order": "none"}, "notes_on_the_results": {"notes": ["The remaining notes are on the crystal's structure and ground state.", "In our tests on crystals of molecules, so narrow a gap in r²SCAN+rVV10 was typically 40 to 50% narrower than HSE06's."]}, "run_times": {"this_property": ["Our DFT code, r²SCAN+rVV10 single point with density of states (59 atoms, 36 k-points, 315-point k-mesh for the density of states): 9.4 min on 16 vCPUs (Intel Xeon)."]}}